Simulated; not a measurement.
{"formula": "Mg2Ir5AlB2", "space_group": "P4/mbm", "property": "electric field gradients and quadrupole couplings", "method": {"name": "r²SCAN", "program": "dft", "known_error": "These runs use's own PAW data, which differ from the ground state's."}, "notes": ["The gradients are for atoms at rest. Vzz is the tensor's principal value of largest size. A coupling is the size of eQVzz/h, for the isotope's tabulated quadrupole moment Q (Stone, IAEA, INDC(NDS)-0833, 2021). A site's number counts its element's sites in the structure's order.", "Spin–orbit coupling is left out, which can move the gradients at and beside Ir. In our tests it moved some heavy elements' by next to nothing, and Bi's in Bi₂Se₃ by over half."], "caution": "Some of these results are doubtful; see the notes after them.", "values": {"sites": {"Mg": {"Vzz_1e21_V_per_m2": -0.48, "asymmetry": 0.72, "isotope": "25Mg", "quadrupole_coupling_size_MHz": 2.33, "highest_NQR_line_MHz": 0.646}, "Ir1": {"Vzz_1e21_V_per_m2": -10.4, "asymmetry": 0.66, "Vzz_axis": "at right angles to c", "isotope": "191Ir", "quadrupole_coupling_size_MHz": 205, "highest_NQR_line_MHz": 110}, "Ir2": {"Vzz_1e21_V_per_m2": 7.26, "asymmetry": 0.33, "Vzz_axis": "at right angles to c", "isotope": "191Ir", "quadrupole_coupling_size_MHz": 143, "highest_NQR_line_MHz": 73.0}, "Al": {"Vzz_1e21_V_per_m2": 1.14, "asymmetry": 0.0, "isotope": "27Al", "quadrupole_coupling_size_MHz": 4.06, "highest_NQR_line_MHz": 1.22}, "B": {"Vzz_1e21_V_per_m2": 0.25, "asymmetry": 0.22, "isotope": "11B", "quadrupole_coupling_size_MHz": 0.246, "highest_NQR_line_MHz": 0.124}}}, "structure": {"cell": {"a": 9.387, "c": 2.919}, "sites": [["Mg", "4g", 0.1766, 0.6766, 0], ["Ir", "2c", 0, 0.5, 0.5], ["Ir", "8j", 0.0712, 0.2141, 0.5], ["Al", "2a", 0, 0, 0], ["B", "4g", 0.3741, 0.8741, 0]], "relaxed_in": "r²SCAN", "starting_structure": "a calculated one from the Materials Project"}, "ground_state": {"method": "r²SCAN", "program": "dft", "energy_above_hull_meV_per_atom": 0, "magnetic_order": "none"}, "notes_on_the_results": {"notes": ["At Ir1, a coarser mesh of k-points changes the gradient by 6%.", "At Ir2, a coarser mesh of k-points changes the gradient by 15%.", "By Löwdin's projections in the DFT code, Ir1's d orbitals hold 8.06 electrons, and dxy + dx²−y² − (dxz + dyz)/2 − dz² is +0.31, with z along the axis of Vzz; Ir2's d orbitals hold 8.16 electrons, and dxy + dx²−y² − (dxz + dyz)/2 − dz² is −0.29, with z along the axis of Vzz. These counts move charge from anions to cations, so they compare only between sites with like neighbours, and to about 0.03 electron. A positive imbalance makes Vzz more positive, but uneven p orbitals, which aren't counted, often outweigh it.", "The gradient at Ir1 and Ir2 is less sure than the known error says.", "At Mg, Al and B, a coarser mesh of k-points may change the gradient by up to a quarter, or by 0.04 × 10²¹ V/m² where it is small."]}, "run_times": {"this_property": ["r²SCAN single point with electric field gradients (20 atoms, 700 k-points): 2.3 min on 4 vCPUs (Intel Xeon).", "r²SCAN single point with electric field gradients on a coarser k-mesh as a check (20 atoms, 352 k-points): 47 s on 4 vCPUs (Intel Xeon).", "r²SCAN single point (20 atoms, 352 k-points): 14 s on 16 vCPUs (AMD EPYC).", "Together these used 16 vCPU-minutes."]}}